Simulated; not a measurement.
{"formula": "Cs3Mg2H7", "space_group": "I4/mmm", "property": "spin–orbit splittings at the band edges", "method": {"name": "r²SCAN with spin–orbit coupling", "program": "dft", "known_error": "In our tests on 11 semiconductors with no atom heavier than tellurium, r²SCAN's split-off energies were typically 5% under the measured ones (in Carrier and Wei, arXiv:cond-mat/0403409), while its gaps are usually too narrow, and its spin splittings have had only one test against measurement (Sakano et al., arXiv:1205.3005)."}, "notes": ["The bands, and so the gap, were made self-consistent with spin–orbit coupling, with no atom moved.", "The crystal has an inversion, which with time reversal keeps every level twofold, so no band's spins are split.", "Coordinates of k are in the reciprocal axes of the conventional cell.", "The remaining notes are on the crystal's structure and ground state.", "The gap in r²SCAN is typically 20 to 30% too narrow, by our tests."], "values": {"r²SCAN_gap_without_the_coupling_eV": 3.44, "r²SCAN_gap_with_the_coupling_eV": 3.43, "valence_top_at": "near k = (0.46, 0, 0)", "conduction_bottom_at": "zone-boundary point k = (0.5, 0.5, 0.5)", "valence_spin_splitting_meV": 0, "valence_spin_splitting_coefficient_α_eV_Å": 0, "conduction_spin_splitting_meV": 0, "conduction_spin_splitting_coefficient_α_eV_Å": 0}, "structure": {"cell": {"a": 4.271, "c": 23.294}, "sites": [["Cs", "2a", 0, 0, 0], ["Cs", "4e", 0, 0, 0.1841], ["Mg", "4e", 0, 0, 0.4093], ["H", "2b", 0, 0, 0.5], ["H", "4e", 0, 0, 0.3262], ["H", "8g", 0, 0.5, 0.0916]], "relaxed_in": "r²SCAN", "starting_structure": "a calculated one, made by putting other elements into a structure from the Materials Project or the Crystallography Open Database and relaxing it with the learned potential PET-OMat"}, "ground_state": {"method": "r²SCAN", "program": "dft", "energy_above_hull_meV_per_atom": 35, "magnetic_order": "none"}, "notes_on_the_results": {"notes": ["Without the coupling, neither edge is a threefold level that lies clear of the other bands, so no split-off energy is given."]}, "run_times": {"this_property": ["r²SCAN+SOC single point with band energies (12 atoms, 49 k-points, with a search for the band edges over many further k-points): 9 s on 16 vCPUs (Intel Xeon)."]}}